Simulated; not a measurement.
{"material": "amorphous Be₀.₅Hf₀.₅O₀.₉₁N₀.₃₉ on Si", "family": "amorphous insulators on silicon, germanium and other cubic channels", "design": {"channel": "Si", "host": "Hf", "guest": "Be", "share": 0.5, "nitrogen": 0.3}, "what": "one periodic stack of amorphous Be₀.₅Hf₀.₅O₀.₉₁N₀.₃₉ and Si(001), with two interfaces", "formula": "Be30Hf30N28O64Si88", "method": "A stack is periodic, with two abrupt interfaces on Si(001), and has no native oxide, interlayer, hydrogen or fixed charge. The insulator has just enough extra anions to take the electrons of the faces' cut bonds. The insulator was melted and quenched between the faces by the learned potential PET-MAD, with every mass set to 25 u, under restraints that keep the channel whole, its back bonds free of anions, the anions apart and the film unpolarised. Then r²SCAN relaxed it for up to about eight steps at one k-point, with the channel's inner planes held, and lined up the two sides by the potentials at their atoms. The insulator's edges are medians over 6 cells of the glass alone, which PET-MAD quenched and r²SCAN relaxed. They are from PBE0 with 1/ε∞ of exact exchange, in one snapshot of PET-MAD's zero-point and 300 K vibrations. The channel's edges are HSE06's at r²SCAN's lattice, with the valence edge raised as spin–orbit coupling raises r²SCAN's. The code is our DFT code, but for the channel's lattice and spin–orbit shift and the glass's ε∞, which are VASP's.", "check_against_measurements": {"summary": "This method failed its check, against internal photoemission from one group on 12 channels and photoemission from seven groups on silicon. Between channels, a change in the insulator's conduction edge over the channel's valence edge was 0.68 eV off (root mean square), where 0.5 was allowed and predicting no change gives 0.70. A change of insulator was 0.69 eV off for electrons, against 0.64, and 0.87 for holes, against 0.92. Without silica, both were about twice as far off as predicting no change. Against internal photoemission, the conduction edges of insulators other than silica lay 0.5 eV too low on silicon, on average, and 0.5 eV too high on germanium. Barriers for holes were 0.7 eV too high on average, and Al₂O₃'s and HfO₂'s on silicon 0.9 to 2.3 eV too high. Nine of the alloy channels weren't compared, SiGe among them. The channel's gap, which the barrier for electrons subtracts, is unchecked, as are the density, the permittivity and the bonds.", "properties": {}}, "caveats": ["The potential feels no long-range field, and it sets where the ions near the interface end up, and so the interface's dipole. Melting eight pairs again in r²SCAN moved their mean barriers by up to 0.7 eV, and the standard errors leave that out.", "A stack has a gap if r²SCAN gives it over 0.3 eV at its one k-point. The others are averaged in, and the mean is unsound if they are the majority.", "By our own rule, a cell is partly crystallised if its cations' strongest Bragg peak is over half a perfect crystal's. Glassy ones have 0.15 to 0.4 of it, and some lie between.", "The hybrid's gaps of these glasses can miss those of real films by about 2 eV either way. Silica's is 9.9 eV against a measured 8.9 (Afanas'ev and Stesmans, 2000)."], "against_photoemission": "This very pair wasn't compared. In the check's Al₂Hf₂O₇ on Si, the insulator's conduction edge over the channel's valence edge is 0.76 eV below one group's measured value, and the barrier for holes is 1.77 eV above one group's measured value. In the check's HfO₂ on Si, the insulator's conduction edge over the channel's valence edge is 0.65 eV below the median of 3 series of measurements (whose values span 0.1 eV), and the barrier for holes is 1.12 eV above the median of 6 series of measurements (whose values span 0.6 eV). In the check's Hf₀.₇Si₀.₃O₂ on Si, the insulator's conduction edge over the channel's valence edge is 0.37 eV below the median of 2 series of measurements (whose values span 0.5 eV), and the barrier for holes is 1.20 eV above the median of 2 series of measurements (whose values span 0.6 eV). In the check's Hf₀.₉Si₀.₁O₂ on Si, the insulator's conduction edge over the channel's valence edge is 0.25 eV below one group's measured value, and the barrier for holes is 0.63 eV above one group's measured value. Nitrogen moves the valence edge, and this design may miss by another amount.", "this_stack": {"electron_barrier_ev": 1.13, "hole_barrier_ev": 2.543, "r2scan_gap_at_one_k_point_ev": 1.213}, "mean_of_all_stacks": {"electron_barrier_ev": 1.34, "hole_barrier_ev": 2.327, "percent_with_a_gap": 80.0}, "partly_crystallised": false, "strongest_bragg_peak_of_the_cations": 0.169, "mean_atom_of_the_channel_faces": {"bonds_to_insulator_anions": 2.0, "bonds_to_insulator_cations": 0.125, "bonds_along_the_face": 0.0, "share_with_under_four_bonds": 0.0}, "largest_force_left_ev_angstrom": 0.101, "quench_ps": 14.7, "structure_from_learned_potential": {"lattice_angstrom": [[10.88, 0.0, 0.0], [0.0, 10.88, 0.0], [0.0, 0.0, 29.592]], "sites_fractional": [["Si", 0.9846, 0.9713, 0.4599], ["Si", 0.2879, 0.27, 0.4606], ["Si", 0.9999, 0.5083, 0.4602], ["Si", 0.2801, 0.7943, 0.462], ["Si", 0.4975, 0.9975, 0.4636], ["Si", 0.7834, 0.2914, 0.4561], ["Si", 0.4897, 0.4903, 0.4683], ["Si", 0.7846, 0.7566, 0.4531], ["Si", 0.1324, 0.3754, 0.4181], ["Si", 0.3917, 0.1325, 0.4131], ["Si", 0.134, 0.8822, 0.4129], ["Si", 0.381, 0.6328, 0.4204], ["Si", 0.6279, 0.3899, 0.4146], ["Si", 0.8849, 0.1308, 0.4176], ["Si", 0.6312, 0.8766, 0.4171], ["Si", 0.8919, 0.6263, 0.4068], ["Si", 0.0071, 0.254, 0.3696], ["Si", 0.2575, 0.0101, 0.368], ["Si", 0.0118, 0.7585, 0.3653], ["Si", 0.2544, 0.5056, 0.3715], ["Si", 0.5096, 0.2583, 0.3674], ["Si", 0.7529, 0.0053, 0.3703], ["Si", 0.5031, 0.7525, 0.3703], ["Si", 0.7535, 0.505, 0.3663], ["Si", 0.125, 0.125, 0.3217], ["Si", 0.375, 0.375, 0.3217], ["Si", 0.125, 0.625, 0.3217], ["Si", 0.375, 0.875, 0.3217], ["Si", 0.625, 0.125, 0.3217], ["Si", 0.875, 0.375, 0.3217], ["Si", 0.625, 0.625, 0.3217], ["Si", 0.875, 0.875, 0.3217], ["Si", 0.0, 0.0, 0.2757], ["Si", 0.25, 0.25, 0.2757], ["Si", 0.0, 0.5, 0.2757], ["Si", 0.25, 0.75, 0.2757], ["Si", 0.5, 0.0, 0.2757], ["Si", 0.75, 0.25, 0.2757], ["Si", 0.5, 0.5, 0.2757], ["Si", 0.75, 0.75, 0.2757], ["Si", 0.125, 0.375, 0.2298], ["Si", 0.375, 0.125, 0.2298], ["Si", 0.125, 0.875, 0.2298], ["Si", 0.375, 0.625, 0.2298], ["Si", 0.625, 0.375, 0.2298], ["Si", 0.875, 0.125, 0.2298], ["Si", 0.625, 0.875, 0.2298], ["Si", 0.875, 0.625, 0.2298], ["Si", 0.0, 0.25, 0.1838], ["Si", 0.25, 0.0, 0.1838], ["Si", 0.0, 0.75, 0.1838], ["Si", 0.25, 0.5, 0.1838], ["Si", 0.5, 0.25, 0.1838], ["Si", 0.75, 0.0, 0.1838], ["Si", 0.5, 0.75, 0.1838], ["Si", 0.75, 0.5, 0.1838], ["Si", 0.125, 0.125, 0.1379], ["Si", 0.375, 0.375, 0.1379], ["Si", 0.125, 0.625, 0.1379], ["Si", 0.375, 0.875, 0.1379], ["Si", 0.625, 0.125, 0.1379], ["Si", 0.875, 0.375, 0.1379], ["Si", 0.625, 0.625, 0.1379], ["Si", 0.875, 0.875, 0.1379], ["Si", 0.003, 0.9957, 0.0911], ["Si", 0.2493, 0.2484, 0.092], ["Si", 0.9931, 0.505, 0.0934], ["Si", 0.259, 0.7412, 0.0917], ["Si", 0.5026, 0.9958, 0.0897], ["Si", 0.7494, 0.2461, 0.0945], ["Si", 0.4946, 0.5029, 0.0901], ["Si", 0.7472, 0.7524, 0.0899], ["Si", 0.1189, 0.3777, 0.0506], ["Si", 0.361, 0.1108, 0.0463], ["Si", 0.1267, 0.8583, 0.0487], ["Si", 0.3796, 0.626, 0.0377], ["Si", 0.6119, 0.3585, 0.0508], ["Si", 0.8702, 0.1219, 0.0477], ["Si", 0.6327, 0.8772, 0.0391], ["Si", 0.8609, 0.6173, 0.045], ["Si", 0.9719, 0.2729, 0.0079], ["Si", 0.2619, 0.961, 0.9994], ["Si", 0.0115, 0.7221, 0.0034], ["Si", 0.2119, 0.5158, 0.0012], ["Si", 0.5012, 0.2202, 0.0037], ["Si", 0.741, 0.0296, 0.9929], ["Si", 0.4953, 0.7774, 0.9892], ["Si", 0.7462, 0.4613, 0.0048], ["O", 0.6294, 0.8332, 0.657], ["O", 0.4905, 0.881, 0.8649], ["Be", 0.1992, 0.4771, 0.7283], ["O", 0.5521, 0.0386, 0.6049], ["O", 0.7193, 0.4106, 0.84], ["O", 0.8747, 0.41, 0.4771], ["N", 0.2113, 0.2523, 0.8748], ["Hf", 0.7373, 0.4603, 0.5327], ["Be", 0.1106, 0.9077, 0.8263], ["O", 0.9926, 0.3135, 0.6442], ["N", 0.7994, 0.6272, 0.888], ["O", 0.7534, 0.4322, 0.6754], ["Hf", 0.3767, 0.1201, 0.6341], ["O", 0.4401, 0.8165, 0.5673], ["N", 0.1877, 0.9882, 0.9486], ["Hf", 0.8959, 0.482, 0.6363], ["Hf", 0.9596, 0.0873, 0.6292], ["Be", 0.6749, 0.7144, 0.6253], ["O", 0.5368, 0.0301, 0.6975], ["N", 0.2049, 0.1957, 0.6198], ["Hf", 0.4149, 0.599, 0.6935], ["N", 0.5266, 0.0526, 0.517], ["O", 0.531, 0.4519, 0.7067], ["O", 0.2713, 0.1893, 0.7937], ["O", 0.9846, 0.4462, 0.9125], ["O", 0.9845, 0.9542, 0.7961], ["Hf", 0.1352, 0.2611, 0.6867], ["Be", 0.2804, 0.0994, 0.7536], ["Be", 0.1913, 0.8269, 0.7376], ["Be", 0.5303, 0.6812, 0.7837], ["N", 0.4505, 0.2521, 0.9501], ["Hf", 0.0162, 0.9511, 0.9277], ["O", 0.7206, 0.2645, 0.5063], ["O", 0.2466, 0.4491, 0.6772], ["N", 0.1036, 0.6136, 0.9808], ["N", 0.0575, 0.5791, 0.5073], ["Hf", 0.4308, 0.8774, 0.7083], ["O", 0.1679, 0.7948, 0.7942], ["O", 0.571, 0.6045, 0.6393], ["Be", 0.9809, 0.6579, 0.5514], ["Hf", 0.1534, 0.0965, 0.5549], ["Hf", 0.2668, 0.8375, 0.5948], ["Be", 0.0506, 0.717, 0.7743], ["O", 0.341, 0.4884, 0.7489], ["N", 0.2625, 0.197, 0.512], ["O", 0.2189, 0.4538, 0.817], ["Be", 0.834, 0.401, 0.8056], ["O", 0.1247, 0.6116, 0.8893], ["Be", 0.4128, 0.6695, 0.9108], ["N", 0.6858, 0.3575, 0.5865], ["O", 0.4216, 0.4571, 0.6054], ["Be", 0.1667, 0.7408, 0.8893], ["O", 0.9054, 0.7868, 0.5602], ["O", 0.298, 0.7392, 0.7171], ["N", 0.5578, 0.5277, 0.5196], ["Be", 0.0607, 0.6478, 0.7077], ["Be", 0.4861, 0.9569, 0.5624], ["O", 0.3342, 0.9369, 0.6514], ["Hf", 0.1973, 0.5535, 0.6189], ["Hf", 0.0361, 0.2621, 0.9013], ["O", 0.3396, 0.6812, 0.6321], ["Hf", 0.7943, 0.09, 0.8708], ["Be", 0.0866, 0.2915, 0.5993], ["Hf", 0.3464, 0.937, 0.9088], ["O", 0.4017, 0.6641, 0.8084], ["O", 0.4981, 0.9175, 0.7746], ["O", 0.9627, 0.4523, 0.8182], ["Be", 0.3948, 0.1285, 0.534], ["Hf", 0.7142, 0.7346, 0.7086], ["N", 0.25, 0.9811, 0.8477], ["O", 0.2234, 0.7815, 0.513], ["N", 0.8707, 0.9315, 0.658], ["O", 0.9555, 0.8123, 0.9643], ["O", 0.0051, 0.1924, 0.5709], ["Be", 0.0328, 0.4766, 0.5479], ["N", 0.6675, 0.4769, 0.9553], ["Hf", 0.3566, 0.8548, 0.8124], ["Hf", 0.693, 0.0133, 0.6562], ["O", 0.6505, 0.6916, 0.8137], ["N", 0.774, 0.1046, 0.716], ["Hf", 0.6687, 0.7627, 0.8764], ["Be", 0.2718, 0.3177, 0.8259], ["Be", 0.8935, 0.8591, 0.819], ["Be", 0.1849, 0.6504, 0.5299], ["Be", 0.7946, 0.208, 0.7562], ["O", 0.299, 0.1737, 0.7067], ["O", 0.2187, 0.4385, 0.9508], ["O", 0.1003, 0.5836, 0.7526], ["Be", 0.1, 0.5322, 0.9327], ["O", 0.3287, 0.0185, 0.5697], ["O", 0.8613, 0.3666, 0.9885], ["N", 0.3778, 0.3865, 0.4821], ["N", 0.3935, 0.893, 0.9766], ["O", 0.6636, 0.7163, 0.5742], ["O", 0.2819, 0.9544, 0.7476], ["O", 0.7703, 0.5861, 0.7463], ["Be", 0.7668, 0.4527, 0.7267], ["O", 0.0631, 0.8367, 0.8755], ["O", 0.8112, 0.0145, 0.9435], ["N", 0.0367, 0.5869, 0.6596], ["O", 0.843, 0.262, 0.8937], ["O", 0.7662, 0.6733, 0.4986], ["N", 0.1177, 0.7062, 0.5868], ["N", 0.0437, 0.8001, 0.7124], ["N", 0.9186, 0.7168, 0.8039], ["Be", 0.2396, 0.1294, 0.8414], ["Be", 0.3192, 0.544, 0.7977], ["O", 0.9833, 0.085, 0.8802], ["Be", 0.7746, 0.7364, 0.545], ["N", 0.0744, 0.9478, 0.5993], ["O", 0.8073, 0.348, 0.7584], ["O", 0.7608, 0.8744, 0.7477], ["Be", 0.5572, 0.5633, 0.9397], ["O", 0.036, 0.984, 0.5129], ["O", 0.7777, 0.1127, 0.6049], ["Hf", 0.9644, 0.61, 0.8571], ["Hf", 0.9827, 0.7778, 0.6384], ["Hf", 0.791, 0.4423, 0.9067], ["N", 0.1443, 0.4125, 0.575], ["O", 0.4472, 0.2284, 0.5714], ["N", 0.547, 0.7173, 0.9368], ["Hf", 0.3274, 0.3773, 0.5504], ["O", 0.4884, 0.2562, 0.6629], ["O", 0.7898, 0.897, 0.8572], ["O", 0.3054, 0.7589, 0.8957], ["O", 0.4274, 0.3392, 0.8459], ["O", 0.6226, 0.1286, 0.9796], ["O", 0.3061, 0.5782, 0.5483], ["O", 0.1156, 0.3606, 0.743], ["O", 0.8754, 0.8712, 0.4683], ["N", 0.5347, 0.7094, 0.728], ["Hf", 0.4264, 0.3113, 0.7271], ["Hf", 0.5957, 0.273, 0.8292], ["N", 0.5336, 0.2166, 0.7679], ["O", 0.6147, 0.1558, 0.8848], ["N", 0.7471, 0.1423, 0.8072], ["Be", 0.0901, 0.4509, 0.7871], ["Be", 0.0033, 0.8922, 0.5535], ["Hf", 0.3486, 0.3587, 0.9094], ["Hf", 0.5837, 0.4085, 0.6404], ["Hf", 0.6374, 0.1802, 0.5626], ["Be", 0.5671, 0.1774, 0.9319], ["O", 0.0354, 0.1042, 0.6954], ["O", 0.0376, 0.2091, 0.9639], ["O", 0.8096, 0.6771, 0.6489], ["O", 0.385, 0.8979, 0.469], ["Be", 0.7836, 0.6592, 0.7917], ["N", 0.8964, 0.5247, 0.5689], ["Hf", 0.484, 0.6319, 0.5737], ["Hf", 0.9277, 0.9644, 0.7274], ["Hf", 0.6317, 0.0496, 0.76], ["O", 0.4343, 0.5296, 0.9133]]}, "structure_after_r2scan": {"lattice_angstrom": [[10.88, 0.0, 0.0], [0.0, 10.88, 0.0], [0.0, 0.0, 29.592]], "sites_fractional": [["Si", 0.979, 0.9676, 0.4581], ["Si", 0.2825, 0.2676, 0.459], ["Si", 0.9936, 0.5056, 0.4591], ["Si", 0.2755, 0.7928, 0.4612], ["Si", 0.4924, 0.9957, 0.4623], ["Si", 0.7792, 0.2878, 0.4559], ["Si", 0.4857, 0.488, 0.4671], ["Si", 0.7792, 0.7534, 0.4519], ["Si", 0.1277, 0.3739, 0.4178], ["Si", 0.3881, 0.1306, 0.4123], ["Si", 0.1303, 0.88, 0.4122], ["Si", 0.3783, 0.631, 0.4202], ["Si", 0.626, 0.3871, 0.4144], ["Si", 0.8821, 0.129, 0.4173], ["Si", 0.6274, 0.8751, 0.4168], ["Si", 0.8878, 0.6243, 0.4061], ["Si", 0.0047, 0.2527, 0.3689], ["Si", 0.2552, 0.0076, 0.3674], ["Si", 0.0091, 0.7561, 0.3648], ["Si", 0.2521, 0.5041, 0.371], ["Si", 0.5075, 0.2564, 0.3669], ["Si", 0.7509, 0.0028, 0.3699], ["Si", 0.5004, 0.7514, 0.3697], ["Si", 0.7511, 0.5024, 0.3657], ["Si", 0.125, 0.125, 0.3217], ["Si", 0.375, 0.375, 0.3217], ["Si", 0.125, 0.625, 0.3217], ["Si", 0.375, 0.875, 0.3217], ["Si", 0.625, 0.125, 0.3217], ["Si", 0.875, 0.375, 0.3217], ["Si", 0.625, 0.625, 0.3217], ["Si", 0.875, 0.875, 0.3217], ["Si", 0.0, 0.0, 0.2757], ["Si", 0.25, 0.25, 0.2757], ["Si", 0.0, 0.5, 0.2757], ["Si", 0.25, 0.75, 0.2757], ["Si", 0.5, 0.0, 0.2757], ["Si", 0.75, 0.25, 0.2757], ["Si", 0.5, 0.5, 0.2757], ["Si", 0.75, 0.75, 0.2757], ["Si", 0.125, 0.375, 0.2298], ["Si", 0.375, 0.125, 0.2298], ["Si", 0.125, 0.875, 0.2298], ["Si", 0.375, 0.625, 0.2298], ["Si", 0.625, 0.375, 0.2298], ["Si", 0.875, 0.125, 0.2298], ["Si", 0.625, 0.875, 0.2298], ["Si", 0.875, 0.625, 0.2298], ["Si", 0.0, 0.25, 0.1838], ["Si", 0.25, 0.0, 0.1838], ["Si", 0.0, 0.75, 0.1838], ["Si", 0.25, 0.5, 0.1838], ["Si", 0.5, 0.25, 0.1838], ["Si", 0.75, 0.0, 0.1838], ["Si", 0.5, 0.75, 0.1838], ["Si", 0.75, 0.5, 0.1838], ["Si", 0.125, 0.125, 0.1379], ["Si", 0.375, 0.375, 0.1379], ["Si", 0.125, 0.625, 0.1379], ["Si", 0.375, 0.875, 0.1379], ["Si", 0.625, 0.125, 0.1379], ["Si", 0.875, 0.375, 0.1379], ["Si", 0.625, 0.625, 0.1379], ["Si", 0.875, 0.875, 0.1379], ["Si", 0.0026, 0.9957, 0.0912], ["Si", 0.2491, 0.2491, 0.092], ["Si", 0.9933, 0.5046, 0.0932], ["Si", 0.2578, 0.742, 0.0915], ["Si", 0.5014, 0.997, 0.0894], ["Si", 0.7485, 0.2464, 0.0942], ["Si", 0.4942, 0.5034, 0.0901], ["Si", 0.7474, 0.7524, 0.0897], ["Si", 0.1194, 0.3778, 0.0499], ["Si", 0.3592, 0.1119, 0.0453], ["Si", 0.1243, 0.8583, 0.0483], ["Si", 0.3785, 0.6265, 0.0366], ["Si", 0.6113, 0.3598, 0.0504], ["Si", 0.8705, 0.1217, 0.0475], ["Si", 0.6312, 0.8776, 0.0384], ["Si", 0.8607, 0.617, 0.0446], ["Si", 0.9709, 0.2737, 0.0078], ["Si", 0.2588, 0.9615, 0.9991], ["Si", 0.0098, 0.7219, 0.0028], ["Si", 0.2091, 0.5174, 0.0002], ["Si", 0.5005, 0.2222, 0.0032], ["Si", 0.7393, 0.0317, 0.9928], ["Si", 0.4918, 0.7786, 0.9886], ["Si", 0.7458, 0.4612, 0.0042], ["O", 0.6235, 0.8304, 0.6549], ["O", 0.48, 0.8781, 0.8632], ["Be", 0.1858, 0.4738, 0.727], ["O", 0.5423, 0.0371, 0.6038], ["O", 0.7115, 0.4111, 0.8383], ["O", 0.8694, 0.4077, 0.4764], ["N", 0.207, 0.2495, 0.8744], ["Hf", 0.7305, 0.4579, 0.5316], ["Be", 0.1001, 0.9037, 0.8255], ["O", 0.9838, 0.3128, 0.6421], ["N", 0.7922, 0.6293, 0.8852], ["O", 0.7439, 0.43, 0.6746], ["Hf", 0.3662, 0.1179, 0.6331], ["O", 0.4333, 0.8148, 0.5661], ["N", 0.1816, 0.9848, 0.9483], ["Hf", 0.8858, 0.4807, 0.6348], ["Hf", 0.953, 0.0861, 0.6274], ["Be", 0.6672, 0.711, 0.6244], ["O", 0.5278, 0.0284, 0.6959], ["N", 0.1918, 0.1902, 0.619], ["Hf", 0.4061, 0.5999, 0.6929], ["N", 0.5195, 0.0517, 0.516], ["O", 0.5201, 0.451, 0.7062], ["O", 0.262, 0.1873, 0.793], ["O", 0.9798, 0.4464, 0.9125], ["O", 0.9743, 0.9538, 0.795], ["Hf", 0.1245, 0.2626, 0.6856], ["Be", 0.2678, 0.099, 0.7523], ["Be", 0.1812, 0.8271, 0.7364], ["Be", 0.5201, 0.6825, 0.7821], ["N", 0.4506, 0.2551, 0.9492], ["Hf", 0.0111, 0.949, 0.9267], ["O", 0.7159, 0.2628, 0.5063], ["O", 0.2285, 0.4407, 0.6756], ["N", 0.1024, 0.6152, 0.9789], ["N", 0.051, 0.5768, 0.5061], ["Hf", 0.419, 0.8789, 0.7069], ["O", 0.1565, 0.7935, 0.7925], ["O", 0.5624, 0.6023, 0.6382], ["Be", 0.9777, 0.6556, 0.5507], ["Hf", 0.1448, 0.0958, 0.5529], ["Hf", 0.2585, 0.8338, 0.5921], ["Be", 0.0384, 0.7181, 0.7713], ["O", 0.3282, 0.4888, 0.7463], ["N", 0.2562, 0.1962, 0.5107], ["O", 0.2108, 0.4508, 0.8154], ["Be", 0.8273, 0.4031, 0.8047], ["O", 0.1231, 0.6054, 0.8872], ["Be", 0.4078, 0.6687, 0.9112], ["N", 0.6741, 0.3574, 0.5853], ["O", 0.411, 0.4564, 0.6046], ["Be", 0.1618, 0.7351, 0.8907], ["O", 0.8982, 0.7838, 0.5593], ["O", 0.2882, 0.7398, 0.7159], ["N", 0.5497, 0.5248, 0.5189], ["Be", 0.0519, 0.6458, 0.7057], ["Be", 0.4772, 0.956, 0.5611], ["O", 0.3232, 0.9357, 0.6495], ["Hf", 0.1907, 0.5488, 0.6171], ["Hf", 0.0316, 0.2617, 0.9008], ["O", 0.3297, 0.6792, 0.6311], ["Hf", 0.7905, 0.091, 0.8691], ["Be", 0.0783, 0.2892, 0.5975], ["Hf", 0.3405, 0.9354, 0.9082], ["O", 0.3912, 0.662, 0.806], ["O", 0.4849, 0.9184, 0.7731], ["O", 0.9542, 0.4584, 0.8177], ["Be", 0.3867, 0.1271, 0.5328], ["Hf", 0.7059, 0.7335, 0.7077], ["N", 0.2387, 0.9772, 0.8472], ["O", 0.2185, 0.7797, 0.5123], ["N", 0.8633, 0.9304, 0.6567], ["O", 0.9506, 0.8125, 0.9643], ["O", 0.9963, 0.1911, 0.5685], ["Be", 0.0253, 0.4718, 0.5461], ["N", 0.6686, 0.4792, 0.9543], ["Hf", 0.3445, 0.8531, 0.8108], ["Hf", 0.6846, 0.011, 0.6545], ["O", 0.639, 0.6935, 0.812], ["N", 0.7633, 0.1047, 0.7143], ["Hf", 0.6593, 0.7638, 0.875], ["Be", 0.2646, 0.316, 0.8255], ["Be", 0.8788, 0.8602, 0.8159], ["Be", 0.1778, 0.6476, 0.5284], ["Be", 0.7838, 0.2086, 0.7546], ["O", 0.2882, 0.1724, 0.7057], ["O", 0.2167, 0.438, 0.9501], ["O", 0.091, 0.582, 0.7505], ["Be", 0.0962, 0.5299, 0.9312], ["O", 0.3204, 0.0173, 0.5679], ["O", 0.8602, 0.366, 0.9882], ["N", 0.3728, 0.3844, 0.4797], ["N", 0.3907, 0.8951, 0.9757], ["O", 0.6587, 0.709, 0.5731], ["O", 0.2687, 0.955, 0.7461], ["O", 0.7577, 0.5846, 0.7454], ["Be", 0.757, 0.451, 0.7259], ["O", 0.0541, 0.8268, 0.875], ["O", 0.8067, 0.0146, 0.9429], ["N", 0.0278, 0.5858, 0.6574], ["O", 0.8403, 0.2639, 0.89], ["O", 0.7588, 0.6704, 0.4974], ["N", 0.1101, 0.7018, 0.5848], ["N", 0.0341, 0.7984, 0.7113], ["N", 0.907, 0.7183, 0.8012], ["Be", 0.23, 0.1265, 0.8405], ["Be", 0.3083, 0.5429, 0.7957], ["O", 0.9793, 0.084, 0.8794], ["Be", 0.7693, 0.7315, 0.544], ["N", 0.0653, 0.945, 0.5976], ["O", 0.8008, 0.3481, 0.7577], ["O", 0.7501, 0.8749, 0.7462], ["Be", 0.5559, 0.5638, 0.9392], ["O", 0.0295, 0.9823, 0.5112], ["O", 0.7694, 0.1104, 0.6034], ["Hf", 0.9593, 0.6211, 0.8559], ["Hf", 0.9735, 0.7772, 0.637], ["Hf", 0.7892, 0.4443, 0.9047], ["N", 0.1384, 0.4091, 0.573], ["O", 0.4376, 0.2274, 0.5702], ["N", 0.5425, 0.7181, 0.9361], ["Hf", 0.3225, 0.3774, 0.548], ["O", 0.4775, 0.255, 0.6622], ["O", 0.7793, 0.8977, 0.8552], ["O", 0.2989, 0.7566, 0.8976], ["O", 0.4211, 0.3387, 0.8446], ["O", 0.6219, 0.1315, 0.9789], ["O", 0.2993, 0.5764, 0.5467], ["O", 0.1031, 0.3576, 0.7429], ["O", 0.8705, 0.8673, 0.4675], ["N", 0.5252, 0.7112, 0.7262], ["Hf", 0.4161, 0.3088, 0.7264], ["Hf", 0.5897, 0.2725, 0.828], ["N", 0.5264, 0.2165, 0.7665], ["O", 0.6111, 0.1557, 0.8839], ["N", 0.7376, 0.1419, 0.8057], ["Be", 0.0803, 0.4499, 0.7868], ["Be", 0.9942, 0.8901, 0.5517], ["Hf", 0.3456, 0.3588, 0.9088], ["Hf", 0.574, 0.4063, 0.6401], ["Hf", 0.6282, 0.1787, 0.5615], ["Be", 0.5672, 0.1808, 0.9311], ["O", 0.0245, 0.1029, 0.6943], ["O", 0.0346, 0.2097, 0.9633], ["O", 0.8014, 0.6748, 0.6479], ["O", 0.3803, 0.8964, 0.4687], ["Be", 0.7718, 0.657, 0.7912], ["N", 0.8898, 0.5222, 0.5676], ["Hf", 0.4776, 0.63, 0.5724], ["Hf", 0.9194, 0.9655, 0.7258], ["Hf", 0.6228, 0.0485, 0.7588], ["O", 0.4332, 0.529, 0.9126]]}, "definitions": "The barrier for holes is the channel's valence edge less the insulator's, and that for electrons is the insulator's conduction edge less the channel's. By our own rule, the glass's valence edge passes over one filled level for every 20 anions, which in oxides usually puts it 0.2 to 0.7 eV under the highest, and with nitrogen can put it further. Its conduction edge passes over up to as many empty levels that are spread over fewer than ten atoms.", "run_times": ["r²SCAN and HSE06 on the channel's crystal in our DFT code (8 atoms): 26 s on 16 vCPUs (Intel Xeon).", "melt, quench and vibrations of the glass with PET-MAD, 6 runs (120 atoms): 2,384 to 2,789 s each on 4 vCPUs (AMD EPYC).", "r²SCAN relaxation of the glass in our DFT code, 6 runs (120 atoms): 161 to 2,088 s each on 16 vCPUs (AMD EPYC, Intel Xeon).", "levels of the glass in our DFT code, once with HSE06 and twice with dielectric-dependent PBE0, 6 runs (120 atoms): 482 to 999 s each on 16 vCPUs (AMD EPYC, Intel Xeon).", "melt and quench of the insulator on the channel with PET-MAD, 10 runs (240 atoms): 552 to 3,649 s each on 16 vCPUs (AMD EPYC, Intel Xeon).", "r²SCAN relaxation of the stack in our DFT code, 10 runs (240 atoms): 148 to 358 s each on 16 vCPUs (AMD EPYC, Intel Xeon)."]}